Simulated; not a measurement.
{"formula": "Pb3Mg3(TeO6)(PO4)2", "space_group": "P321", "property": "Pockels effect", "method": {"name": "r²SCAN perturbation theory for χ⁽²⁾, the Raman tensors, the Born charges and the vibrations at Γ, in a clamped cell at 0 K and at low optical frequency", "program": "The DFT code, with our own scripts for combining those by Veithen, Gonze and Ghosez's formula", "known_error": "The error of these figures isn't known, since our tests against measurement counted no such run."}, "notes": ["A direction in square brackets is a lattice vector's.", "The values leave out spin–orbit coupling.", "The remaining notes are on the crystal's structure and ground state.", "The gap in r²SCAN is typically 20 to 30% too narrow, by our tests.", "With spin–orbit coupling a gap in r²SCAN is usually too narrow, so it needn't be nearer the real one than the gap without."], "values": {"largest_r_pm_per_V": null, "largest_n3r_pm_per_V": null, "largest_n3r_over_the_permittivity_along_the_field_pm_per_V": null}, "structure": {"cell": {"a": 8.426, "c": 5.217}, "sites": [["Pb", "3e", 0.4026, 0, 0], ["Mg", "3f", 0.7493, 0, 0.5], ["P", "2d", "1/3", "2/3", 0.5472], ["Te", "1a", 0, 0, 0], ["O", "2d", "1/3", "2/3", 0.2542], ["O", "6g", 0.0878, 0.213, 0.2147], ["O", "6g", 0.1954, 0.7199, 0.6576]], "relaxed_in": "r²SCAN", "starting_structure": "a measured one from the Crystallography Open Database"}, "ground_state": {"method": "r²SCAN", "program": "dft", "energy_above_hull_meV_per_atom": 0, "magnetic_order": "none"}, "notes_on_the_results": {"notes": ["This run failed a check, so its figures are only in these notes, as calculated, and aren't given as values. The clamped permittivity, which follows the same vibrations, rests on a polar vibration so soft, at 33 cm⁻¹, that a small error in the forces would change it by more than a fifth. That vibration's kinetic energy is 80% O and 12% Pb.", "The electrons' response keeps r²SCAN's own gap, which is about 4.3 eV on its k-mesh, though a mesh can miss the band edges. The cell is clamped, as above its acoustic resonances, so the part that a piezoelectric strain adds is left out.", "r in pm/V, with its electrons' and its ions' parts in brackets, and x along a and z along c: r₁₁ = +15.6 (+1.46, +14.2), r₄₁ = −2.18 (0.00, −2.18), and symmetry gives the rest.", "The largest coefficient for any polarisation of the light and direction of the field is 15.9 pm/V, for light polarised at θ = 82° from z and φ = −30° from x, and a field along [110]. The clamped permittivity along that field is 26.2.", "Of that coefficient, taken as positive, the electrons give +1.44 pm/V and the ions +14.5. The ions' largest part comes from the vibration at 33 cm⁻¹ (+11.9 pm/V, with its kinetic energy 72% on Pb and 19% on O). An assumed error of 0.06 eV/Å² in the force constants could change the largest r by about 3.24 pm/V.", "The electrons' refractive index n at low frequency is 1.863 for light polarised across c and 1.818 along it. A field E changes the refractive index n by −n³rE/2.", "The product n³r reaches 103 pm/V, for about the same light and field as r.", "The ratio of n³r to the clamped permittivity along the field reaches 3.93 pm/V, for about the same light and field as r."]}, "run_times": {"this_property": ["r²SCAN DFPT Raman tensors and χ⁽²⁾ with their ground state (23 atoms, 12 k-points, 36-point k-mesh for the density and further k-points of its own for the field's response): 81 s on 16 vCPUs (AMD EPYC).", "r²SCAN DFPT Γ-point phonons, permittivity and Born charges with their ground state (23 atoms, 36 k-points, further k-points of its own for the field's response): 58 s on 16 vCPUs (AMD EPYC).", "Together these used 37 vCPU-minutes."]}}